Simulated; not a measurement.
{"formula": "MgZnO2", "space_group": "Pmc2_1", "property": "vacancy", "of": {"defect": "O vacancy", "site": ["O", "2b", 0.5, 0.3324, 0.1146], "charge": 0}, "method": {"name": "r²SCAN supercell, relaxed in a fixed cell", "program": "dft", "known_error": "In 25 pure metals the vacancy's energy was 0.3 eV from the measured one on average and up to 1.1 eV off, and O's in twelve oxides 0.8 eV and up to 1.9; no alloy or metallic compound was checked, and of magnetic compounds only two oxides, whose O vacancies were 0.3 and 0.9 eV too high."}, "notes": ["It is in a supercell of 64 atoms that repeats every 10.0 Å.", "In the compound the chemical potential of O is at most its element's, and wherever it is lower, the vacancy costs less by as much.", "Only the neutral defect was calculated, though in a crystal with a gap a charged one may cost less.", "An element's sites are numbered in the order in which the structure lists them.", "The remaining notes are on the crystal's structure and ground state.", "The gap in r²SCAN is typically 20 to 30% too narrow, by our tests."], "structure": {"cell": {"a": 3.265, "b": 5.614, "c": 5.153}, "sites": [["Mg", "2a", 0, 0.1706, 0], ["Zn", "2b", 0.5, 0.3329, 0.5002], ["O", "2a", 0, 0.1638, 0.6163], ["O", "2b", 0.5, 0.3324, 0.1146]], "relaxed_in": "r²SCAN", "starting_structure": "an ordered model of a disordered alloy, made by putting other elements into a structure from the Materials Project or the Crystallography Open Database and relaxing it with the learned potential PET-OMat"}, "values": {"formation_energy_with_its_atom_put_in_its_element_eV": 5.14, "the_same_with_no_atom_moved_eV": 5.46, "element_as": "O₂ molecules", "change_of_net_moment_muB": 0.0}, "ground_state": {"method": "r²SCAN", "program": "dft", "energy_above_hull_meV_per_atom": 51, "magnetic_order": "none"}, "notes_on_the_results": {"notes": ["Of the sites that DFT relaxed, the cheapest is O2.", "Relaxing moves the nearest atoms: 2 Mg by 0.03 Å outwards on average; 2 Zn by 0.28 Å inwards on average. The only distance that shortens by 0.4 Å or more, to under 3.6 Å, is Zn–Zn, from 3.19 to 2.67 Å.", "The crystal's gap in r²SCAN is 2.66 eV, and the vacancy leaves 2.0 electrons in it, about 0.9 eV above the valence band.", "A learned potential (PET-OMat) gave DFT its first guesses, and found no other low minimum by pushing the atoms around this vacancy. Also relaxed: O1, 0.03 eV higher (its largest move is Zn's 0.27 Å, its shortest new contact is Zn–Zn at 2.76 Å and its highest filled level lies about 1.0 eV above the valence band)."]}, "run_times": {"this_property": ["The learned potential PET-OMat, relaxations of a supercell with a vacancy (63 atoms, 2 defect positions): 38 s on 16 vCPUs (Intel Xeon).", "r²SCAN relaxation in a fixed cell, 3 runs (2×2×2 k-mesh): from 11 s (63 atoms, 4 steps) to 74 s (63 atoms, 5 steps) on 16 vCPUs, summing to 2.4 min.", "r²SCAN single point, 10 runs: from 5 s (8 atoms, 64 k-points) to 1.9 min (63 atoms, 2×2×2 k-mesh, spin-polarised) on 4 vCPUs, summing to 8.1 min.", "Together these used 80 vCPU-minutes.", "Its runs, timed or not, include those on the perfect crystal, but not any shared ones behind its element's energy."]}}